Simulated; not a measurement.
{"formula": "Sr2CuAgN", "space_group": "P4/mmm", "property": "relaxed structure and formation energy", "method": {"name": "r²SCAN", "program": "dft", "known_error": "On compounds other than oxides and halides in our tests, it missed measured formation enthalpies by 0.06 eV per atom and volumes by 1.6% on average. Its competing phases and elements may have used any of our builds. Put on one zero, their energies agreed within 0.13 meV per atom in nine of ten, but about one magnetic run in fifty ended in another state."}, "notes": ["A learned potential took the relaxation's first steps, and DFT finished it. No distortion of lower symmetry was looked for, except any that an order of spins or orbitals brings, so the crystal may be unstable against one.", "The hull is built from a list of measured and predicted phases of these elements, in the same method. Most of those were relaxed by a learned potential and then loosely by DFT, which in a few left the potential's cell as it was.", "In our tests the cohesive energies of 22 transition metals missed by 0.4 eV per atom on average, and a compound carries its elements' errors in proportion.", "The states at the Fermi level are averaged over about 0.1 eV.", "The formation energy is relative to fcc Sr (ferromagnetic in r²SCAN, unlike the real metal; the moments lower that metal by about 8 meV per Sr atom), fcc Cu, fcc Ag and N₂ molecules.", "Our list of phases has no other structure of this formula, so none was compared."], "structure": {"cell": {"a": 5.384, "c": 3.751}, "sites": [["Sr", "2e", 0, 0.5, 0.5], ["Cu", "1a", 0, 0, 0], ["Ag", "1c", 0.5, 0.5, 0], ["N", "1b", 0, 0, 0.5]], "relaxed_in": "r²SCAN", "before_relaxation": {"source": "a calculated one from the Alexandria database", "space_group": "P4/mmm", "cell": {"a": 5.427, "c": 3.786}, "sites": [["Sr", "2e", 0, 0.5, 0.5], ["Cu", "1a", 0, 0, 0], ["Ag", "1c", 0.5, 0.5, 0], ["N", "1b", 0, 0, 0.5]]}}, "values": {"formation_energy_eV_per_atom": -0.353, "energy_above_hull_meV_per_atom": 104, "cohesive_energy_eV_per_atom": 3.38, "band_gap_eV": 0.0, "states_at_fermi_level_per_eV_per_atom": 0.38, "unenhanced_sommerfeld_coefficient_mJ_per_K2_per_mol_of_atoms": 0.89, "density_g_per_cm3": 5.51, "volume_Å3_per_atom": 21.75, "magnetic_order": "none", "dimensions_of_bonding": 3, "is_polar": false, "nearest_neighbours_Å": {"Cu–N": 1.88, "Sr–N": 2.69, "Sr–Ag": 3.28}, "neighbours": {"Sr": "2 N at 2.69 Å (180° apart), 4 Cu at 3.28 Å and 4 Ag at 3.28 Å", "Cu": "2 N at 1.88 Å (180° apart) and 8 Sr at 3.28 Å", "Ag": "8 Sr at 3.28 Å and 2 Ag at 3.75 Å", "N": "2 Cu at 1.88 Å (180° apart) and 4 Sr at 2.69 Å [NCu₂Sr₄ octahedron]"}, "shortest_distances_of_other_pairs_Å": {"Sr–Sr": 3.75, "Cu–Cu": 3.75, "Cu–Ag": 3.81}, "lowest_mixture_of_other_formulas": [{"formula": "Sr6Cu3N5", "space_group": "P4_2mc", "share_of_atoms": 0.382, "formation_energy_eV_per_atom": -0.617, "structure_is_from": "the Materials Project"}, {"formula": "SrAg2", "space_group": "Imma", "share_of_atoms": 0.3, "formation_energy_eV_per_atom": -0.287, "structure_is_from": "the Materials Project"}, {"formula": "Sr2N", "space_group": "R-3m", "share_of_atoms": 0.191, "formation_energy_eV_per_atom": -0.683, "structure_is_from": "the Materials Project"}, {"formula": "SrCu13", "space_group": "Fm-3c", "share_of_atoms": 0.127, "formation_energy_eV_per_atom": -0.031, "structure_is_by_analogy": true}], "energy_above_that_mixture_meV_per_atom": 104}, "notes_on_the_results": {"notes": ["No lower state came from starting with parallel spins."]}, "run_times": {"relaxation_and_ground_state": ["The learned potential PET-MAD, first guess at the structure, which DFT may not use (5 atoms): 15 s on 4 vCPUs (AMD EPYC).", "r²SCAN single point, 5 runs (5 atoms): from 7 s (300 k-points, light settings) to 12 s (784 k-points) on 4 vCPUs (AMD EPYC), summing to 45 s.", "r²SCAN relaxation, 2 runs (5 atoms): 13 s (350 k-points, 5 steps) and 19 s (784 k-points, 4 steps) on 4 vCPUs (AMD EPYC).", "r²SCAN single point with band energies (5 atoms, 400 k-points, bands at 184 k-points): 11 s on 4 vCPUs (AMD EPYC).", "Together these used 6.9 vCPU-minutes."]}}